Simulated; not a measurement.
{"formula": "Mg3Al14O24", "space_group": "Cm", "property": "point defect", "of": {"defect": "Mg vacancy", "site": ["Mg", "2a", 0.5067, 0, 0.755]}, "method": {"name": "r²SCAN supercell at one k-point, searched from several starting structures in PBEsol, corrected for its size, and set against HSE06's band edges", "program": "VASP 6.6.1, with our DFT code for the band edges and the permittivity, and pydefect 0.10.1 for the correction", "known_error": "This sort of defect wasn't checked systematically, but donors' levels deeper than 0.1 eV were 0.4 eV from measured ones on average, and anion vacancies' 0.6 eV, and localised holes were up to 0.8 eV too deep; formation energies were 0.5 eV off for Schottky and Frenkel pairs, nearly all in halides, and a like calculation of neutral oxygen vacancies was 0.8 eV off."}, "notes": ["At a charge of 0 or above, the vacancy's holes can bond the anions around it in many ways. So further starting structures brought those anions together, or moved one towards the empty site. The most promising new structures, if any, were also relaxed in r²SCAN, and count where it finds them clearly lower. A still lower one isn't ruled out.", "Each charge's spin was chosen at a k-point that splits degenerate levels, and in PBEsol unless another came close there, so a higher one may be the true one. Only the nearest neighbours are listed, so longer bonds may be left out. HSE06 often makes so wide a gap too narrow, by a few tenths of an eV or, in the widest, by over 2 eV, so levels may lie further from one edge or both than is given, and one just inside the true gap may be missed. The edges' error also passes into the formation energies of charged states, and of those with a shallow or localised carrier.", "The remaining notes are on the crystal's structure and ground state.", "The gap in r²SCAN is typically 20 to 30% too narrow, by our tests."], "caution": "Some of these results are doubtful; see the notes after them.", "structure": {"cell": {"a": 18.573, "b": 5.679, "c": 8.019, "beta": 114.62}, "sites": [["Mg", "2a", 0, 0, 0], ["Mg", "2a", 0.1724, 0, 0.4174], ["Mg", "2a", 0.5067, 0, 0.755], ["Al", "2a", 0.0913, 0, 0.7106], ["Al", "2a", 0.3333, 0, 0.3383], ["Al", "2a", 0.4166, 0, 0.0467], ["Al", "2a", 0.588, 0, 0.2076], ["Al", "2a", 0.668, 0, 0.672], ["Al", "2a", 0.752, 0, 0.3736], ["Al", "2a", 0.8396, 0, 0.0851], ["Al", "2a", 0.9195, 0, 0.5448], ["Al", "4b", 0.004, 0.2481, 0.3804], ["Al", "4b", 0.1732, 0.2453, 0.0374], ["Al", "4b", 0.3337, 0.242, 0.7231], ["O", "2a", 0.0773, 0, 0.462], ["O", "2a", 0.0963, 0, 0.953], ["O", "2a", 0.2467, 0, 0.1356], ["O", "2a", 0.2669, 0, 0.6333], ["O", "2a", 0.4134, 0, 0.8079], ["O", "2a", 0.4235, 0, 0.2989], ["O", "2a", 0.5816, 0, 0.4526], ["O", "2a", 0.5979, 0, 0.9872], ["O", "2a", 0.7517, 0, 0.1263], ["O", "2a", 0.7557, 0, 0.6238], ["O", "2a", 0.9064, 0, 0.7604], ["O", "2a", 0.9242, 0, 0.3048], ["O", "4b", 0.0005, 0.2216, 0.608], ["O", "4b", 0.0052, 0.2798, 0.151], ["O", "4b", 0.1614, 0.2519, 0.7937], ["O", "4b", 0.1711, 0.2807, 0.279], ["O", "4b", 0.3358, 0.2706, 0.4615], ["O", "4b", 0.3471, 0.2528, 0.9654]], "relaxed_in": "r²SCAN", "starting_structure": "a calculated one from the Materials Project"}, "values": {"host_band_gap_eV": 6.43, "stable_charges": [2, -1, -2], "transition_levels": [{"charges": "+2/-1", "above_valence_band_eV": null, "below_conduction_band_eV": null}, {"charges": "-1/-2", "above_valence_band_eV": 2.07, "below_conduction_band_eV": 4.36, "kind": "hole localised at the defect"}], "formation_energy_with_fermi_level_at_valence_band_top_eV": {"+2": 3.2, "+1": 4.07, "0": 4.62, "-1": 5.07, "-2": 7.14}, "formation_energy_with_fermi_level_in_mid_gap_eV": 0.71, "growth_for_these_energies": {"favours_the_defect": "most", "chemical_potentials_from_elements_at_0_K_eV": {"Mg": -5.14}, "in_equilibrium_with": ["the phases into which the crystal would decompose, in its place", "O₂ gas at 1000 K and 1 bar", "solid Al₂O₃ from the Materials Project", "solid MgAl₂O₄ from the Materials Project"]}, "opposite_growth": {"chemical_potentials_from_elements_at_0_K_eV": {"Mg": -0.72}, "in_equilibrium_with": ["the phases into which the crystal would decompose, in its place", "elemental Al", "solid Al₂O₃ from the Materials Project", "solid MgAl₂O₄ from the Materials Project"], "adds_to_formation_energy_eV": 4.41}, "unpaired_electrons": {"+2": 2, "-1": 1, "-2": 0}, "capture_of_a_carrier": {"charge_before": -1, "captures": "electron", "zero_phonon_line_eV": 4.36, "relaxation_energy_eV": 1.33, "mean_phonon_energy_meV": 74, "huang_rhys_factor": 17.9, "classical_barrier_to_nonradiative_capture_eV": 1.73, "emission_peak_if_radiative_eV": 3.03, "emission_width_at_300_K_eV": 0.78}}, "ground_state": {"method": "r²SCAN", "program": "our DFT code", "energy_above_hull_meV_per_atom": 21, "magnetic_order": "none"}, "notes_on_the_results": {"notes": ["Charges from +2 to −2 were calculated, in a supercell of 82 atoms whose images lie 9.7 Å apart. There, at one mean-value k-point, away from Γ, VASP relaxed 40 defect structures with PBEsol, and then, with r²SCAN, the best at each charge that the defect held. A relaxation stops, often at its first step in the second functional, once it is predicted to gain under 4 meV more in the first or 8 meV in the second, and that gain is counted. One that runs out of steps may have up to 50 meV left. The size correction (after Kumagai and Oba) uses a static permittivity of 8.1 to 8.6 by axis. Of three sites it is on the one that is lowest at a charge of −2, by 0.01 and 0.45 eV in PBEsol. Its other charges were started only there, and on another site its levels may differ.", "Aligned by the mean electrostatic potential, HSE06's valence-band top lies 0.92 eV below r²SCAN's, and its conduction-band bottom 0.12 eV above r²SCAN's, whose gap is 5.40 eV with the supercell's settings. Unless it is said below, a deep level stays put while those edges move, so its depth changes by that edge's shift.", "The level (+2/−1) isn't settled, since if the localised hole comes out too deep, it comes out too near the valence band. The crossing (+2/−2) doesn't depend on that, and lies 0.98 eV above the valence-band top. At the level (−1/−2) the hole is localised on a single O (one with 2 Al and 1 Mg neighbours). Its energy is taken from the orbital that it empties, in the distorted cell with that orbital filled, since r²SCAN would spread it out, and moves with the valence-band top from r²SCAN to HSE06.", "At a charge of −2, one Mg atom nearby moves 1.8 Å, to lie between two empty sites, and then has 6 O at 2.06 to 2.17 Å. At a charge of +2, with two unpaired electrons and 48% of the atoms' spin on one O, one O atom nearby moves 1.8 Å, into the empty site, and then has 1 O at 1.31 Å. At a charge of −1 the defect has the localised hole. 84% of its orbital is on one O. The O's 2 bonds to Al, of 1.80 Å, lengthen by 0.13 Å, and its bond to Mg, of 1.90 Å, lengthens by 0.13 Å.", "These energies put the crystal 21 meV per atom above its competing phases of other formulas, which is within the functional's error, so it is taken as level with them, which narrows the chemical potentials' range or fixes them.", "At a charge of −1 the defect can capture an electron from the conduction-band bottom, which frees 4.36 eV. The atoms then move, by 1.4 amu^½ Å in mass-weighted distance, and give 1.33 eV to phonons, so the emission peaks at 3.03 eV. Of that relaxation, 0.38 eV is the correction for the cell's size, mostly for the ions' polarisation beyond it. The motion and its forces are only those within the cell. By the forces that set off that motion, the phonons' mean energy is 74 meV, and so the Huang–Rhys factor is 18. That makes the band 0.74 eV wide at half its height in the cold, and 0.78 eV at 300 K. The two states' parabolas cross 1.7 eV up, which is the classical barrier to capture without light. Any error in HSE06's gap passes into these energies. Stiff modes rule the phonons' mean energy, so the Huang–Rhys factor is a lower bound. In our tests in GaN, this method's emission peaks were 0.15 to 0.9 eV too low.", "By this method a hole also traps itself in the perfect crystal, by 1.22 eV, so no more than the rest of its depth binds it to the defect.", "These numbers aren't settled, and are only for information. Counted from the valence-band top, the runs put the level (+2/−1) at 0.62 eV.", "O₂ is taken as no richer than at 1000 K and 1 bar, and all else is at 0 K. With the Fermi level less than 2.86 eV below the conduction-band bottom its energy is below zero, so it would form until it had pushed the Fermi level back."]}, "run_times": {"this_property": ["Our DFT code, r²SCAN single point (41 atoms, 24 k-points): 41 s on 4 vCPUs (Intel Xeon).", "Our DFT code, HSE06 single point (41 atoms, 16 k-points): 83 s on 16 vCPUs (AMD EPYC).", "Our DFT code, r²SCAN single point with band energies (41 atoms, 48 k-points, bands at 4 k-points): 14 s on 16 vCPUs (AMD EPYC).", "Our DFT code, r²SCAN DFPT Γ-point phonons, permittivity and Born charges with their ground state (41 atoms, 24 k-points, further k-points of its own for the field's response): 1.9 min on 16 vCPUs (AMD EPYC).", "pydefect, finite-size charge corrections, 42 runs: 1 to 3 s each on 4 vCPUs (AMD EPYC), summing to 85 s.", "Its runs, timed or not, include those on the perfect crystal, and any on an element, but not those behind its hull of competing phases."]}}